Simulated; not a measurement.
{"formula": "LaOCl", "space_group": "P4/nmm", "property": "a U for most anions' p and metals' d shells, and the gap", "method": {"name": "ACBN0, starting from the crystal as relaxed in r²SCAN", "program": "Octopus 16.4; Quantum ESPRESSO 7.5", "run_in": "PBEsol+U by ACBN0", "as_run": ["Octopus calculated a U, less its J, for each shell below, from its own orbitals and occupations by ACBN0, self-consistently in PBEsol, without spin or spin–orbit coupling and with no atom moved."], "by_quantity": ["band gap: PBEsol with ACBN0's U's"], "in_general": "ACBN0 gives most anions' p shells and most metals' filled or filling d shells a U, from their Hartree–Fock energy, self-consistently in PBEsol without spin–orbit coupling. Its orbitals aren't orthogonalised, which can change gaps by 1 eV. A magnet starts from its ground state's order, and its orbitals' states aren't searched. On 67 crystals, four magnetic, our tests missed measured gaps by 0.5 eV on average, and by up to 2.4. Octopus calculates the U's and the bands, and Quantum ESPRESSO checks the gap with the same U's. Our own scripts read the gaps from them."}, "notes": ["Octopus calculated a U, less its J, for each shell below, from its own orbitals and occupations by ACBN0, self-consistently in PBEsol, without spin or spin–orbit coupling and with no atom moved.", "The band edges were sought on the k-mesh, and at the ground state's own edges and nearest valleys."], "structure": {"origin_choice": 2, "cell": {"a": 4.119, "c": 6.947}, "sites": [["La", "2c", 0.25, 0.25, 0.1744], ["O", "2a", 0.75, 0.25, 0], ["Cl", "2c", 0.25, 0.25, 0.6317]], "relaxed_in": "r²SCAN", "starting_structure": "a measured one from the Crystallography Open Database"}, "values": {"band_gap_by_ACBN0_in_eV": 4.77, "mean_U_of_the_most_electronegative_anion's_p_shell_by_ACBN0_in_eV": 3.4}, "notes_on_the_results": {"notes": ["Hubbard U: Cl 3p 3.91 and O 2p 3.45 eV. No other shell gets one. A state counts towards a U by its share on that shell, so the U is smaller, often by half, where the shell's band mixes with another.", "Band gap: those U's give 4.77 eV (Quantum ESPRESSO, which checks it, gives 4.81 eV). It is direct. In plain PBEsol, on the same structure, the gap is 3.94 eV."]}, "run_times": {"this_calculation": ["Octopus, PBEsol ACBN0 self-consistent DFT+U ground state with a second run without U (6 atoms, 32 k-points, 24×24×42 real-space grid): 2.5 min on 16 vCPUs (AMD EPYC)."]}}